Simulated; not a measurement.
{"formula": "CuMoO4", "space_group": "Cmcm", "property": "band gap", "method": {"name": "HSE06, without phonons or spin–orbit coupling", "program": "dft", "known_error": "In our tests on nine magnetic oxides of copper, HSE06's gap was always wider than the measured one, by 1.4 eV on average."}, "notes": ["Whether the gap is direct is judged in the zone of the magnetic cell, which is twice as large as the crystal's primitive cell and folds its bands.", "Excitations within a partly filled d shell can absorb light far below this gap.", "The remaining notes are on the crystal's structure and ground state.", "r²SCAN can choose the wrong magnetic order, or give one to a crystal that really has none."], "caution": "The crystal's structure or ground state is in some doubt; see the notes after the results.", "values": {"band_gap_eV": 3.67, "gap_type": "indirect", "least_direct_gap_eV": 3.71, "sizes_of_the_largest_moments_within_atomic_spheres_μB": {"Cu": 0.78}}, "structure": {"cell": {"a": 5.631, "b": 9.238, "c": 5.889}, "sites": [["Cu", "4a", 0, 0, 0], ["Mo", "4c", 0, 0.3624, 0.25], ["O", "8f", 0, 0.2532, 0.0155], ["O", "8g", 0.2323, 0.9792, 0.25]], "relaxed_in": "r²SCAN", "starting_structure": "a calculated one from the Open Quantum Materials Database"}, "ground_state": {"method": "r²SCAN", "program": "dft", "energy_above_hull_meV_per_atom": 44, "band_gap_eV": 1.11, "magnetic_order": "antiferromagnetic"}, "notes_on_the_results": {"notes": ["The remaining notes are on the crystal's structure and ground state.", "Started from a learned potential's guess instead, DFT relaxes the crystal into another form, with space group Cmcm and 13.01 Å³ per atom, which is 9 meV per atom lower.", "The crystal lies 44 meV per atom above another structure of this formula, a measured one (COD 1535336) in space group P-1."]}, "run_times": {"this_property": ["HSE06 single point with band energies (24 atoms, 24 k-points, bands at 5 k-points, spin-polarised): 1.7 min on 16 vCPUs (AMD EPYC)."]}}